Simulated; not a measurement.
{"formula": "La4NiGe3", "space_group": "Pmm2", "property": "electric field gradients and quadrupole couplings", "method": {"name": "r²SCAN", "program": "our DFT code", "known_error": "In our tests on 74 crystals, none a known magnet or with a U, 83 quadrupole couplings lay typically 10% from the measured ones, but small ones can be far off, and in four salts with nearly degenerate d orbitals Fe's Mössbauer splittings were mostly 1.6 to 3 times too large."}, "notes": ["The gradients are for atoms at rest. Vzz is the tensor's principal value of largest size. A coupling is the size of eQVzz/h, for the isotope's tabulated quadrupole moment Q (Stone, IAEA, INDC(NDS)-0833, 2021). A site's number counts its element's sites in the structure's order.", "The gradient at Ni is less sure than the known error says. In our repeats of gradients over 0.3 × 10²¹ V/m² that passed our other checks, our DFT code's and VASP's sizes differed by over a quarter at 17 of 48 sites of Ni and 12 of 44 of Ir, against 4% of all others.", "The gradients are those of the magnetic state, whose order, uneven filling of the orbitals or slight distortion can give a site a gradient or an asymmetry that the structure's symmetry forbids. Where it makes a site's atoms differ, the largest is given. An NQR line leaves out the hyperfine field of that order, which would split it."], "caution": "Some of these results are doubtful; see the notes after them.", "structure": {"cell": {"a": 4.195, "b": 4.447, "c": 11.256}, "sites": [["La", "1a", 0, 0, 0], ["La", "1b", 0, 0.5, 0.4866], ["La", "1c", 0.5, 0, 0.7107], ["La", "1d", 0.5, 0.5, 0.2181], ["Ni", "1a", 0, 0, 0.2947], ["Ge", "1b", 0, 0.5, 0.7781], ["Ge", "1c", 0.5, 0, 0.4139], ["Ge", "1d", 0.5, 0.5, 0.9297]], "relaxed_in": "r²SCAN", "starting_structure": "a calculated one from the Alexandria database"}, "values": {"sites": {"La1": {"Vzz_1e21_V_per_m2": -3.66, "asymmetry": 0.35, "Vzz_axis": "along b", "isotope": "139La", "quadrupole_coupling_size_MHz": 18.2, "highest_NQR_line_MHz": 3.85}, "La2": {"Vzz_1e21_V_per_m2": 11.6, "asymmetry": 0.03, "Vzz_axis": "along c (towards a neighbouring Ge)", "isotope": "139La", "quadrupole_coupling_size_MHz": 57.7, "highest_NQR_line_MHz": 12.4}, "La3": {"Vzz_1e21_V_per_m2": 2.44, "asymmetry": 0.63, "Vzz_axis": "along c (towards a neighbouring Ge)", "isotope": "139La", "quadrupole_coupling_size_MHz": 12.1, "highest_NQR_line_MHz": 2.49}, "La4": {"Vzz_1e21_V_per_m2": 4.53, "asymmetry": 0.91, "Vzz_axis": "along a", "isotope": "139La", "quadrupole_coupling_size_MHz": 22.5, "highest_NQR_line_MHz": 4.4}, "Ni": {"Vzz_1e21_V_per_m2": -4.13, "asymmetry": 0.98, "isotope": "61Ni", "quadrupole_coupling_size_MHz": 16.2, "highest_NQR_line_MHz": 9.29}, "Ge1": {"Vzz_1e21_V_per_m2": -11.7, "asymmetry": 0.34, "isotope": "73Ge", "quadrupole_coupling_size_MHz": 55.5, "highest_NQR_line_MHz": 9.15}, "Ge2": {"Vzz_1e21_V_per_m2": -3.59, "asymmetry": 0.47, "isotope": "73Ge", "quadrupole_coupling_size_MHz": 17.0, "highest_NQR_line_MHz": 2.78}, "Ge3": {"Vzz_1e21_V_per_m2": -10.5, "asymmetry": 0.42, "isotope": "73Ge", "quadrupole_coupling_size_MHz": 49.9, "highest_NQR_line_MHz": 8.21}}}, "ground_state": {"method": "r²SCAN", "program": "our DFT code", "energy_above_hull_meV_per_atom": 128, "magnetic_order": "antiferromagnetic", "kind_of_order_is_decided_in_this_method": false}, "notes_on_the_results": {"notes": ["At Ni, Ge1, Ge2 and Ge3, a coarser mesh of k-points may change the gradient by up to a quarter, or by 0.04 × 10²¹ V/m² where it is small.", "Where the asymmetry is near 1, Vzz's sign and axis say little.", "The remaining notes are on the crystal's structure and ground state.", "The magnetic order is undecided, since the lowest states are too close to rank with confidence. DFT often gives a metal weak moments that the real one lacks, so this one's may not be real."]}, "run_times": {"this_property": ["Our DFT code, r²SCAN single point with electric field gradients, 2 runs (16 atoms, spin-polarised): 91 s (252 k-points) and 2.5 min (440 k-points) on 16 vCPUs (AMD EPYC)."]}}